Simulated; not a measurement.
{"material": "amorphous SiO₂/largely crystalline HfO₂ with an oxide layer of Ra", "family": "dipole layers between amorphous silica and largely crystalline hafnia", "design": {"dopant": "Ra", "codopant": null, "share": 50}, "added_cations_1e14_per_cm2": {"Ra": 7.26}, "method": "Learned potentials made this structure. NEP89 quenched the two films, and PET-MAD relaxed them, and then, with every mass set to 25 u, melted the middle of the stack at 5000 K, held it at 3200 K for 4.5 ps, cooled it to 1400 K in 9 ps and then to 100 K, and relaxed it. r²SCAN at 500 eV (PAW, Γ point, dipole correction) then relaxed it for up to 12 steps, towards 0.12 eV/Å. Atoms tagged 0 stayed where the potentials put them, and those tagged 2 moved as one body. The undoped stacks' and crystalline oxides' values were calculated beforehand in the DFT code, with the same PAW files. A threshold shift is the vacuum step of a blank, which is the same stack with a layer of HfO₂, less this stack's.", "check_against_measurements": "This method missed its check: for six elements, differences between mean shifts were 0.32 V off, where 0.25 was allowed and predicting no change gives 0.44. That supports a large change's direction, and not its size. The other quantities are unchecked. No measured shift was compared for Ra.", "limits": "There is no silicon channel, gate metal or fixed charge, and the layer was put at the interface by hand. The potentials have no explicit long-range electrostatics. PET-MAD's energies favour large dipoles more than r²SCAN's do, so it probably exaggerates differences between layers. The slab's free faces can set its gap. The melt's height is fixed by an assumed volume for each oxide, which the added thickness mostly repeats.", "note": "This is one small glass. Its step scatters from glass to glass by 0.6 to 1.2 V, depending on the layer, so only the mean of many is a prediction. A state's shares are as the DFT code divides it among the atoms, and another division would give other shares.", "zero_of_the_shifts": "The blank only adds HfO₂ to HfO₂, which should shift nothing, yet its vacuum step lies 0.26 ± 0.05 V from that of the stack with no layer, for an unknown cause. So the zero of these shifts is unsure by about that much, and those from the blank were mostly more negative than the measured ones.", "threshold_shift_of_all_cells_V": {"mean": -1.057, "standard_error": 0.083, "cells": 127, "mean_from_the_stack_with_no_layer": -0.793}, "r2SCAN": {"vacuum_step_hafnia_less_silica_eV": -1.123, "slab_gap_eV": 3.848, "highest_filled_state_shares": {"Si": 0.01, "O": 0.95, "Hf": 0.01, "Ra": 0.03}, "lowest_empty_state_shares": {"Si": 0.0, "O": 0.39, "Hf": 0.61, "Ra": 0.0}, "threshold_shift_V": -0.273, "largest_force_left_eV_per_angstrom": 0.098, "dopants": {"Ra": {"effective_coordination_number": 5.68, "oxygen_bond_angstrom": 2.78, "share_of_its_oxygens_on_Si": 0.56, "share_of_its_oxygens_on_Hf": 0.56}}, "Si_O_Si_bridges": 42, "oxygens_on_one_Si": 12, "O_O_bonds": 0}, "structure_from_the_learned_potentials": {"cell_angstrom": [10.5, 10.5, 30.0], "elements": "Si O O Si O O O O O O O O O O Si O O O O Si O Si O Si O O O Si O O Si O Si Si O O O O O Si O O Si Si Si Si Si O O O O O O Si Si O O O Si Si Si Si O O O O O O Si Si O O O O Hf O O Hf Hf O O Hf O O O O O Hf Hf O O Hf Hf O O Hf O O O O O Hf O O O Hf Hf Hf O O Hf O O O Hf O O O O O O O O Hf O Hf Hf Hf Hf O O O O O O O O Hf Hf Hf Hf O O O Ra Ra O Ra O Ra O Ra Ra O Ra O Ra O O O", "tags": "1001111100110100100000001010110110011001000101000001100100111100111110012212212222211111122211212111212122211212122211221122112121112212122211111111111111111111", "positions_angstrom": [[5.82, 5.513, 9.839], [6.033, 1.217, 6.286], [3.886, 8.082, 8.602], [3.166, 0.687, 14.105], [6.851, 8.537, 12.345], [9.949, 0.469, 9.899], [2.988, 3.559, 12.064], [7.884, 9.433, 10.124], [4.447, 2.524, 8.012], [1.002, 2.716, 5.249], [4.031, 5.563, 13.436], [8.91, 4.471, 11.618], [8.086, 0.843, 7.972], [1.387, 7.668, 9.725], [3.244, 1.565, 8.542], [6.092, 9.52, 7.818], [10.276, 6.568, 11.736], [9.304, 9.105, 8.02], [6.905, 5.936, 6.014], [1.547, 9.244, 5.853], [5.449, 5.414, 8.265], [9.769, 4.477, 8.481], [0.288, 3.91, 7.381], [2.596, 6.413, 5.976], [6.612, 6.928, 10.14], [10.462, 9.365, 5.574], [8.347, 2.071, 11.209], [6.982, 0.121, 6.988], [5.36, 9.327, 10.317], [8.614, 9.05, 17.917], [2.14, 1.703, 5.864], [2.149, 5.905, 11.476], [9.529, 5.438, 12.726], [4.805, 9.402, 8.789], [7.857, 9.764, 5.92], [8.941, 3.337, 9.201], [10.385, 4.65, 13.87], [8.753, 5.523, 7.791], [1.642, 5.239, 5.378], [9.202, 9.391, 16.407], [5.622, 3.816, 6.113], [9.032, 7.354, 5.957], [8.516, 5.862, 6.227], [3.493, 5.132, 12.01], [4.952, 2.414, 6.462], [2.336, 2.192, 11.531], [9.152, 8.893, 6.385], [4.192, 6.049, 5.956], [2.104, 0.169, 5.312], [2.278, 7.878, 5.271], [9.487, 4.816, 5.366], [2.815, 1.917, 10.027], [0.678, 2.213, 11.514], [5.515, 5.344, 6.629], [2.284, 7.912, 8.353], [4.518, 5.384, 10.762], [2.138, 6.531, 7.531], [2.01, 1.713, 7.5], [8.787, 10.244, 9.023], [9.838, 1.278, 11.31], [0.917, 6.318, 10.54], [8.146, 3.563, 10.578], [3.814, 0.082, 8.38], [1.738, 9.137, 7.456], [0.238, 5.243, 9.564], [2.786, 2.031, 14.926], [8.1, 9.702, 15.259], [10.219, 8.222, 15.9], [6.71, 8.444, 10.766], [0.465, 4.179, 5.791], [3.65, 2.209, 5.514], [8.388, 6.074, 13.665], [7.283, 10.123, 24.685], [2.035, 3.112, 24.702], [7.234, 8.336, 20.631], [2.035, 10.116, 24.69], [4.478, 6.608, 24.751], [4.858, 6.483, 19.088], [5.908, 3.112, 23.211], [9.722, 3.115, 24.748], [7.282, 3.119, 24.678], [0.662, 10.117, 23.218], [9.724, 6.619, 24.742], [9.13, 4.241, 19.782], [5.752, 8.38, 19.214], [0.732, 10.2, 21.052], [6.314, 1.321, 19.048], [5.199, 3.2, 19.21], [7.559, 5.067, 20.637], [2.035, 6.619, 24.701], [4.479, 3.106, 24.746], [0.664, 3.118, 23.227], [2.057, 5.021, 20.515], [1.185, 3.117, 20.965], [10.048, 4.866, 22.933], [7.543, 1.229, 20.634], [2.071, 8.364, 22.738], [10.103, 0.198, 16.906], [6.049, 6.601, 21.118], [8.471, 6.862, 20.245], [7.319, 8.366, 22.733], [10.385, 3.128, 18.736], [10.046, 8.368, 22.927], [7.694, 5.76, 16.316], [2.074, 4.869, 22.745], [8.577, 8.367, 24.315], [3.327, 1.359, 24.324], [2.098, 1.256, 20.596], [3.899, 1.753, 19.908], [7.321, 4.874, 22.729], [4.856, 10.322, 19.352], [4.478, 10.109, 24.749], [6.345, 4.994, 19.036], [9.724, 10.117, 24.741], [8.574, 1.367, 24.312], [7.318, 1.367, 22.727], [4.542, 10.244, 17.475], [4.278, 6.645, 17.246], [10.047, 1.37, 22.928], [4.791, 1.36, 22.927], [3.14, 9.842, 20.26], [4.945, 3.183, 17.313], [4.796, 4.863, 22.936], [3.327, 8.358, 24.324], [6.532, 3.115, 20.979], [8.694, 4.517, 15.272], [8.574, 4.866, 24.316], [1.767, 8.35, 20.599], [5.909, 10.112, 23.216], [0.778, 8.666, 18.884], [6.122, 10.2, 21.103], [9.862, 3.65, 16.832], [2.071, 1.371, 22.739], [4.795, 8.36, 22.933], [0.834, 6.572, 21.107], [7.284, 6.618, 24.695], [8.573, 9.899, 20.469], [0.665, 6.617, 23.224], [5.914, 6.613, 23.221], [3.33, 4.86, 24.329], [10.001, 10.276, 19.021], [3.918, 4.618, 19.876], [2.017, 10.065, 14.454], [3.077, 6.977, 19.94], [6.379, 7.433, 14.844], [0.138, 1.791, 14.834], [9.029, 1.632, 19.332], [3.318, 4.479, 15.806], [4.679, 0.167, 14.336], [6.414, 1.287, 16.336], [2.9, 0.996, 12.464], [2.586, 8.88, 16.749], [9.69, 6.483, 17.993], [1.253, 4.637, 18.746], [6.608, 0.653, 12.705], [1.042, 1.333, 18.876], [0.066, 8.66, 13.336], [7.788, 2.94, 14.695], [9.616, 0.418, 12.629], [6.701, 4.182, 10.279]]}, "structure_after_r2SCAN": {"cell_angstrom": [10.5, 10.5, 30.0], "elements": "Si O O Si O O O O O O O O O O Si O O O O Si O Si O Si O O O Si O O Si O Si Si O O O O O Si O O Si Si Si Si Si O O O O O O Si Si O O O Si Si Si Si O O O O O O Si Si O O O O Hf O O Hf Hf O O Hf O O O O O Hf Hf O O Hf Hf O O Hf O O O O O Hf O O O Hf Hf Hf O O Hf O O O Hf O O O O O O O O Hf O Hf Hf Hf Hf O O O O O O O O Hf Hf Hf Hf O O O Ra Ra O Ra O Ra O Ra Ra O Ra O Ra O O O", "tags": "1001111100110100100000001010110110011001000101000001100100111100111110012212212222211111122211212111212122211212122211221122112121112212122211111111111111111111", "positions_angstrom": [[5.805, 5.559, 9.842], [6.033, 1.217, 6.286], [3.886, 8.082, 8.602], [2.725, 0.588, 14.018], [6.836, 8.635, 12.341], [9.9, 0.456, 9.947], [2.92, 3.543, 12.024], [7.857, 9.414, 10.086], [4.447, 2.524, 8.012], [1.002, 2.716, 5.249], [3.858, 5.658, 13.356], [8.994, 4.4, 11.592], [8.086, 0.843, 7.972], [1.35, 7.696, 9.697], [3.244, 1.565, 8.542], [6.092, 9.52, 7.818], [10.271, 6.594, 11.796], [9.304, 9.105, 8.02], [6.905, 5.936, 6.014], [1.547, 9.244, 5.853], [5.449, 5.414, 8.265], [9.769, 4.477, 8.481], [0.288, 3.91, 7.381], [2.596, 6.413, 5.976], [6.529, 7.0, 10.145], [10.462, 9.365, 5.574], [8.18, 2.064, 11.1], [6.982, 0.121, 6.988], [5.32, 9.386, 10.32], [7.567, 9.56, 17.823], [2.14, 1.703, 5.864], [2.118, 5.863, 11.335], [9.451, 5.438, 12.724], [4.805, 9.402, 8.789], [7.857, 9.764, 5.92], [8.936, 3.328, 9.165], [10.18, 4.703, 13.978], [8.753, 5.523, 7.791], [1.642, 5.239, 5.378], [8.289, 9.831, 16.362], [5.622, 3.816, 6.113], [9.032, 7.354, 5.957], [8.516, 5.862, 6.227], [3.412, 5.112, 11.934], [4.952, 2.414, 6.462], [2.196, 2.197, 11.488], [9.152, 8.893, 6.385], [4.192, 6.049, 5.956], [2.104, 0.169, 5.312], [2.278, 7.878, 5.271], [9.487, 4.816, 5.366], [2.768, 1.946, 9.998], [0.545, 2.301, 11.426], [5.515, 5.344, 6.629], [2.284, 7.912, 8.353], [4.511, 5.35, 10.756], [2.138, 6.531, 7.531], [2.01, 1.713, 7.5], [8.777, 10.242, 9.03], [9.705, 1.351, 11.303], [0.847, 6.37, 10.541], [8.136, 3.579, 10.542], [3.814, 0.082, 8.38], [1.738, 9.137, 7.456], [0.166, 5.306, 9.551], [2.593, 2.03, 14.781], [7.316, 10.165, 15.123], [9.279, 8.601, 15.958], [6.661, 8.519, 10.774], [0.465, 4.179, 5.791], [3.65, 2.209, 5.514], [8.181, 6.098, 13.466], [6.237, 10.616, 24.67], [0.989, 3.604, 24.687], [6.145, 8.807, 20.6], [0.989, 10.609, 24.675], [3.433, 7.101, 24.736], [3.793, 6.921, 19.024], [4.862, 3.605, 23.196], [8.677, 3.608, 24.733], [6.237, 3.612, 24.664], [-0.384, 10.61, 23.204], [8.678, 7.112, 24.727], [8.031, 4.696, 19.742], [4.661, 8.844, 19.201], [-0.34, 10.684, 21.056], [5.252, 1.761, 19.002], [4.143, 3.656, 19.169], [6.49, 5.538, 20.601], [0.989, 7.112, 24.686], [3.433, 3.599, 24.731], [-0.381, 3.611, 23.212], [1.012, 5.523, 20.476], [0.127, 3.611, 20.967], [9.002, 5.359, 22.918], [6.472, 1.693, 20.583], [1.025, 8.857, 22.724], [9.23, 0.588, 16.889], [4.973, 7.077, 21.125], [7.373, 7.335, 20.219], [6.274, 8.859, 22.719], [9.365, 3.587, 18.752], [9.0, 8.861, 22.912], [6.893, 5.906, 15.969], [1.028, 5.362, 22.731], [7.532, 8.86, 24.301], [2.281, 1.852, 24.309], [1.042, 1.729, 20.584], [2.83, 2.236, 19.893], [6.275, 5.367, 22.715], [3.751, 10.802, 19.34], [3.432, 10.602, 24.734], [5.301, 5.465, 18.997], [8.678, 10.61, 24.727], [7.528, 1.86, 24.298], [6.272, 1.86, 22.712], [3.275, 10.705, 17.527], [3.294, 6.952, 17.177], [9.001, 1.863, 22.914], [3.745, 1.853, 22.912], [2.09, 10.338, 20.36], [3.887, 3.592, 17.302], [3.751, 5.356, 22.921], [2.281, 8.851, 24.309], [5.467, 3.583, 20.975], [8.048, 4.662, 15.121], [7.529, 5.359, 24.301], [0.715, 8.834, 20.566], [4.863, 10.605, 23.201], [-0.299, 9.119, 18.899], [5.054, 10.677, 21.108], [9.037, 3.966, 16.821], [1.025, 1.864, 22.724], [3.749, 8.853, 22.918], [-0.198, 7.067, 21.122], [6.238, 7.111, 24.68], [7.477, 10.352, 20.394], [-0.381, 7.11, 23.209], [4.868, 7.106, 23.206], [2.284, 5.353, 24.314], [8.956, 10.738, 18.968], [2.868, 5.096, 19.851], [1.423, 10.171, 14.369], [1.993, 7.472, 19.824], [5.498, 7.603, 14.516], [-0.217, 1.95, 14.871], [8.002, 2.094, 19.357], [2.502, 4.698, 15.494], [4.168, -0.107, 14.267], [5.216, 1.579, 16.228], [2.648, 0.938, 12.37], [1.53, 9.017, 16.746], [8.576, 6.898, 17.935], [0.161, 5.167, 18.764], [6.38, 0.88, 12.884], [0.007, 1.816, 18.884], [-0.977, 8.704, 13.372], [7.184, 3.071, 14.512], [9.418, 0.628, 12.677], [6.737, 4.281, 10.26]]}, "run_times": ["melt and quench of 2 cells with the learned potential PET-MAD, 64 runs (160 atoms): 1,939 to 7,159 s each on 4 vCPUs (AMD EPYC, Intel Xeon).", "r²SCAN relaxation, 127 runs (160 atoms): 325 to 2,593 s each on 16 vCPUs (AMD EPYC, Intel Xeon).", "HSE06 single point, 4 runs (160 atoms): 514 to 801 s each on 16 vCPUs (AMD EPYC, Intel Xeon)."]}